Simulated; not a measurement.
{"material": "rutile TiO₂, as a (100) film strained 50% of the way to the lattice of IrO₂", "wanted": "its permittivity, soft modes and gap, as a capacitor's dielectric", "series": ["rutile TiO₂, as a (hkl) film strained 50% of the way to the lattice of IrO₂: the film's plane changes", "rutile TiO₂, as a (100) film strained 50% of the way to the lattice of an electrode: the electrode changes", "rutile TiO₂, as a (100) film strained towards the lattice of IrO₂: the share of the misfit changes"], "method": "Plane-wave PAW DFT in VASP 6.6.1 (a patched build, r10), at 0 K and without spin, in a neutral periodic cell, Ti₈O₁₆. It has a cutoff of 600 eV, mostly the GW potentials, a correction for Pulay stress, and 16 k-points, moved a quarter of a step off Γ. The learned potential PET-MAD searched for distortions from 33 shaken starts, and PBEsol relaxed its lowest minimum. As that was polar, PBEsol also relaxed three starts with rutile's vibration at (½, ½, ¼) in place of the polar shift, of which none ended clearly lower. Each functional relaxed the atoms and the lattice itself, and went on downhill wherever a vibration at Γ was unstable, alone or with a strain, whose stiffness was taken from the learned potential. So only distortions with this cell's period were tried. The film is a bulk cell with no surfaces, which can stretch and shear out of its plane. Its strain is counted from the stress-free cell's lattice in the same functional, made tetragonal at its own volume, and is positive in tension. The electrode gives only its lattice, which is relaxed in that functional without spin. The misfit is between the two crystals' lattices, each averaged to its ideal phase's symmetry. Force constants are by central differences: along all 69 directions in PBEsol, and along the soft and polar ones (13 in r²SCAN+rVV10 and 14 in the LDA) in the others, with PBEsol's between the rest. Optical permittivities and Born charges are by perturbation theory, which VASP doesn't have for meta-GGAs. So each permittivity that is labelled r²SCAN+rVV10 has that functional's structure and forces, but PBEsol's optical part and Born charges on that structure. For fields of 1 MV/cm, the atoms are relaxed at fixed strain under the field's forces on their zero-field Born charges, with the symmetry that the field leaves. Gaps are on a finer mesh through Γ. A hybrid's is for the r²SCAN+rVV10 structure, as PBEsol's gap there plus the hybrid's change from it on a coarse mesh. The dielectric-dependent hybrid is PBE0 with its share of exact exchange set to 1 over PBEsol's mean optical permittivity there.", "definitions": "Permittivities are relative and at fixed strain, for one domain with classical ions at 0 K, and have no part from moving walls, hopping defects or carriers. a, b and c are the conventional axes of the ideal rutile structure, as this cell deforms them. Where it shears them, values along a, b and c are along the three perpendicular directions that lie nearest to them. A mean is a third of the trace. A numerical range is for every force constant being 0.1 eV/Å² stiffer or softer, and a permittivity is given as over a value where a direction that carries a dipole is too flat to resolve. The permittivity between two fields is the change in electric displacement over the change in field, each applied to the relaxed cell. An axis's soft mode is the lowest transverse vibration that gives at least a tenth of the ions' permittivity along it, or else the one that gives most. Where several give about a tenth, a slight change in the forces can change which that is. Even with no strain, a film's plane can split equal vibrations, and so their share. A negative frequency is an imaginary one. A polar distortion is one that allows a polarisation which the ions on their ideal sites wouldn't, and may be only a dopant's off-centring. Shifts are from the nearest ideal sites, less the anions' mean shift. Their polarisation has no part from the electrons, and includes that of the atoms that move around a dopant or vacancy, which isn't ferroelectricity. Space groups hold within 0.012 Å, and coordinations are Hoppe's effective ones. A cell's framework is the bonds of the cations on Ti's sites, up to 1.3 times each one's mean length. The cell counts as its phase while it keeps most of the ideal framework's bonds, gains few others, and keeps roughly its shape, so it may be tilted, distorted, or rebuilt around a dopant.", "known_errors": ["Against measurements, where the first method is judged by marks that were set beforehand. In these checks alone, a cell with any polar distortion counts as having a 1/ε of 0, since none of the measured crystals is ferroelectric.", "1/ε of rutile, anatase, SnO₂ and GeO₂ at room temperature, in r²SCAN+rVV10, PBEsol and the LDA: 7 values are off by a mean 27%, 31% and 21%, or with signs −23%, −31% and −19% (mark 20%). That misses.", "1/ε of rutile, titanates and BaZrO₃ under 50 K, in r²SCAN+rVV10, PBEsol and the LDA: 6 values are off by a mean 32%, 49% and 31%, or with signs −27%, −49% and −2.7% (mark 20%). That misses.", "1/ε between undoped oxides or their axes, in r²SCAN+rVV10, PBEsol and the LDA: 20 changes are off by 23%, 24% and 26% of their mean size (mark 50%); the sign is right in 20, 20 and 20 of 20 (mark 80%). That passes. Scored again afterwards, with each polar cell's own permittivity: 20 changes are off by 24%, 26% and 26% of their mean size; the sign is right in 20, 19 and 20 of 20.", "Anatase's soft mode under strain, with no measurement on strained rutile, in r²SCAN+rVV10, PBEsol and the LDA: 3 changes are off by 113%, 121% and 62% of their mean size (mark 50%); the sign is right in 3, 3 and 3 of 3 (mark 100%). That misses.", "SrTiO₃'s permittivity between ±1 MV/cm at room temperature, from a fit that is probably extrapolated, and which of two directions in rutile a field lowers more, in r²SCAN+rVV10, PBEsol and the LDA: 1 value is off by 39%, 54% and 17%, or with signs 39%, 54% and 17% (mark 30%); the sign is right in 1, 1 and 1 of 1 (mark 100%). That misses.", "Undoped oxides' soft modes at room temperature, in r²SCAN+rVV10, PBEsol and the LDA: 11 values are off by a mean 17%, 27% and 15%, or with signs −14%, −27% and −9% (mark 15%). That misses.", "Lattice constants from rutile to RuO₂, IrO₂ and SnO₂, in r²SCAN+rVV10, PBEsol and the LDA: 6 changes are off by 10%, 17% and 16% of their mean size (mark 20%); the sign is right in 6, 6 and 6 of 6 (mark 100%). That passes.", "Undoped oxides' lattice constants at room temperature, in r²SCAN+rVV10, PBEsol and the LDA: 12 values are off by a mean 0.2%, 0.3% and 1.2%, or with signs −0.2%, −0.3% and −1.2% (mark 0.5%). That passes.", "Undoped oxides' optical permittivity, which for the first method is PBEsol's on its structure, in r²SCAN+rVV10, PBEsol and the LDA: 7 values are off by a mean 15%, 16% and 15%, or with signs 15%, 16% and 15% (mark 10%). That misses.", "Undoped oxides' gaps, mostly optical ones, in HSE06, the dielectric-dependent hybrid, r²SCAN+rVV10, PBEsol and the LDA: 18 values are off by a mean 8%, 6%, 29%, 42% and 40%, or with signs −2.6%, 3.0%, −29%, −42% and −40% (mark 10%); 11 changes are off by 38%, 20%, 38%, 48% and 43% of their mean size (mark 50%); the sign is right in 10, 11, 10, 9 and 10 of 11 (mark 80%). That passes.", "Undoped rutile TiO₂ is much too soft here. Its permittivity in r²SCAN+rVV10 is about 270 along a and 440 along c, against a measured 90 and 167 at room temperature, and 115 and 251 at 4 K (Samara and Peercy). So it probably turns polar too readily with strain or dopants. In PBEsol even the stress-free crystal distorts, by its vibration at (½, ½, ¼), which the real one doesn't.", "A ferroelectric cell's permittivity is that of one frozen domain. So a dopant or strain that makes it more polar can lower it here, and yet raise it at room temperature, by bringing the Curie point nearer. No such permittivity has a check against measurements.", "A finer k-mesh moved a soft mode's force constant by up to 0.1 eV/Å² in rutile, anatase and SrTiO₃, which is about 3% of a permittivity of 100, and 30% of one of 1,000. Equivalent axes can differ by as much. Four cases were repeated whole on finer meshes, which moved their gaps by under 1%.", "In the first 63 repeats in Quantum ESPRESSO, with other potentials, PBEsol's 1/ε differed by a median 3%. Soft crystals differed more: KTaO₃'s permittivity was about 330 here and 2,500 there, and BaO's 109 and 75.", "The learned potential slightly favours polar forms. Of the first 135 cells that were searched again from another seed, two ended lower, by 1 and 4 meV per formula unit. "], "doubts": ["Some of these results are doubtful; see the notes after them."], "static_permittivity_normal_to_the_film": {"r²SCAN+rVV10": 181, "PBEsol": 130, "LDA": 165}, "static_permittivity_along_a_b_c": {"r²SCAN+rVV10": [181, 175, 161], "PBEsol": [130, 123, 94.7], "LDA": [165, 161, 192]}, "mean_static_permittivity": {"r²SCAN+rVV10": 172, "PBEsol": 116, "LDA": 173}, "optical_permittivity_along_a_b_c": {"PBEsol on the r²SCAN+rVV10 structure": [7.54, 7.51, 8.32], "PBEsol": [7.35, 7.29, 7.96], "LDA": [7.61, 7.59, 8.42]}, "normal to the film": {"static_permittivity's_numerical_range": {"r²SCAN+rVV10": [173, 191], "PBEsol": [126, 135], "LDA": [158, 172]}, "permittivity_between_fields_of_±1_MV_per_cm": {"r²SCAN+rVV10": 220, "PBEsol": 136, "LDA": 189}, "polarisation_gained_in_each_field_uC_per_cm2": {"r²SCAN+rVV10": [19.36, 19.36], "PBEsol": [11.96, 11.96], "LDA": [16.62, 16.62]}, "energy_stored_in_each_field_J_per_cm3": {"r²SCAN+rVV10": [10.66, 10.66], "PBEsol": [6.09, 6.09], "LDA": [8.92, 8.92]}}, "soft_mode_along_a_b_c_per_cm": {"r²SCAN+rVV10": [135, 137, 160], "PBEsol": [154, 157, 198], "LDA": [142, 144, 149]}, "its_share_of_the_ions'_permittivity": {"r²SCAN+rVV10": [0.97, 0.97, 0.99], "PBEsol": [0.95, 0.95, 0.98], "LDA": [0.96, 0.96, 1.0]}, "the_cell's_lowest_and_highest_optical_vibration_per_cm": {"PBEsol": [66, 810]}, "gap_eV": {"r²SCAN+rVV10": 2.32, "PBEsol": 2.03, "LDA": 1.91, "HSE06": 3.5, "dielectric-dependent hybrid": 3.1}, "dielectric-dependent_hybrid's_share_of_exact_exchange": 0.128, "space_group": {"r²SCAN+rVV10": "Pnn2, with a polar distortion", "PBEsol": "Pnn2, with a polar distortion", "LDA": "P4_2nm, with a polar distortion"}, "a_b_c_A": {"r²SCAN+rVV10": [4.546, 4.529, 3.056], "PBEsol": [4.563, 4.533, 3.047], "LDA": [4.506, 4.496, 3.029]}, "angles_deg": {"r²SCAN+rVV10": [90.0, 90.0, 90.0], "PBEsol": [90.0, 90.0, 90.0], "LDA": [90.0, 90.0, 90.0]}, "volume_per_formula_unit_A3": {"r²SCAN+rVV10": 31.45, "PBEsol": 31.51, "LDA": 30.68}, "mean_polar_shift_of_Ti_along_a_b_c_A": {"r²SCAN+rVV10": [0.0, 0.0, 0.113], "PBEsol": [0.0, 0.0, 0.147], "LDA": [0.0, 0.0, 0.103]}, "polarisation_of_the_ions'_shifts_by_formal_charges_uC_per_cm2": {"r²SCAN+rVV10": 22.9, "PBEsol": 29.8, "LDA": 21.5}, "as_a_film": {"normal_along_a_b_c": [1.0, 0.0, 0.0], "electrode's_a_c_A": {"r²SCAN+rVV10": [4.474, 3.161], "PBEsol": [4.472, 3.154], "LDA": [4.44, 3.14]}, "strain_of_a_c_that_sets_the_plane_percent": {"r²SCAN+rVV10": [-1.2, 3.56], "PBEsol": [-1.31, 3.66], "LDA": [-1.23, 3.78]}, "mean_stress_in_the_plane_GPa": {"r²SCAN+rVV10": 5.4, "PBEsol": 4.5, "LDA": 5.9}, "energy_over_the_stress-free_cell_meV_per_formula_unit": {"r²SCAN+rVV10": 43.3, "PBEsol": 39.0, "LDA": 48.5}}, "what_explains_them_in_r²SCAN+rVV10": {"by_element": {"Ti": {"mean_bond_A": 1.955, "shortest_bond_A": 1.893, "coordination": 5.7, "largest_shift_A": 0.11, "mean_PBEsol_born_charge_along_a_b_c_e": [6.38, 6.34, 7.09]}, "O": {"largest_shift_A": 0.01, "mean_PBEsol_born_charge_along_a_b_c_e": [-3.19, -3.17, -3.55]}}, "framework's_bonds": {"ideal": 48, "lost": 0, "new": 0}, "valence_edge": {"over_the_mean_potential_at_the_oxygen_cores_eV": 122.8, "elements'_shares": {"O": 0.99}}, "conduction_edge": {"over_the_mean_potential_at_the_oxygen_cores_eV": 125.12, "elements'_shares": {"Ti": 0.96}}}, "changes": {"from": "rutile TiO₂, as a (100) film at 0% biaxial strain", "1000 over the static permittivity normal to the film": {"r²SCAN+rVV10": 1.8, "PBEsol": 4.3, "LDA": 1.0, "methods_agree_on_the_sign": "yes"}, "1000 over the mean static permittivity": {"r²SCAN+rVV10": 2.7, "PBEsol": 6.6, "LDA": 1.7, "methods_agree_on_the_sign": "yes"}, "the permittivity between fields of ±1 MV/cm normal to the film": {"r²SCAN+rVV10": 9.0, "PBEsol": -128.0, "LDA": 13.0, "methods_agree_on_the_sign": "no"}, "the gap, in eV": {"r²SCAN+rVV10": 0.11, "PBEsol": 0.16, "LDA": 0.07, "HSE06": 0.1, "dielectric-dependent hybrid": 0.1, "methods_agree_on_the_sign": "yes"}}, "r²SCAN+rVV10_structure": {"cell_A": [[4.546, 4.529, 0.0], [4.546, -4.529, 0.0], [-4.546, 0.0, -6.111]], "fractional_positions": {"Ti": "0.3689 0.8689 0.7377; 0.1189 0.6189 0.2377; 0.8689 0.3689 0.7377; 0.2439 0.2439 0.4877; 0.6189 0.1189 0.2377; 0.9939 0.9939 0.9877; 0.7439 0.7439 0.4877; 0.4939 0.4939 0.9877", "O": "0.3788 0.1821 0.7561; 0.3773 0.5741 0.7561; 0.0571 0.7538 0.5061; 0.4491 0.7523 0.5061; 0.1273 0.3241 0.2561; 0.1288 0.9321 0.2561; 0.1991 0.5023 0.0061; 0.8773 0.0741 0.7561; 0.8788 0.6821 0.7561; 0.5571 0.2538 0.5061; 0.9491 0.2523 0.5061; 0.6288 0.4321 0.2561; 0.3071 0.0038 0.0061; 0.6991 0.0023 0.0061; 0.6273 0.8241 0.2561; 0.8071 0.5038 0.0061"}}, "notes_on_the_results": {"doubts": ["The functionals end in different space groups, which adds to their differences.", "In r²SCAN+rVV10, PBEsol and the LDA the cell is polar, so its permittivity may be a frozen ferroelectric's, and far from that at room temperature."]}, "run_times": ["a search with the learned potential PET-MAD, 3 runs (12 to 24 atoms): 35 to 63 s each on 16 vCPUs (AMD EPYC, Intel Xeon).", "PBEsol relaxation in VASP, 13 runs (12 to 24 atoms): 125 to 1,278 s each on 16 vCPUs (AMD EPYC, Intel Xeon).", "PBEsol forces on displaced atoms in VASP, 10 runs (24 atoms): 512 to 931 s each on 16 vCPUs (AMD EPYC, Intel Xeon).", "r²SCAN+rVV10 relaxation in VASP, 3 runs (12 to 24 atoms): 990 to 1,492 s each on 16 vCPUs (AMD EPYC).", "PBEsol permittivity and Born charges by perturbation theory in VASP, 3 runs (24 atoms): 1,025 to 1,226 s each on 16 vCPUs (AMD EPYC).", "r²SCAN+rVV10 forces on displaced atoms in VASP, 5 runs (24 atoms): 728 to 914 s each on 16 vCPUs (AMD EPYC, Intel Xeon).", "r²SCAN+rVV10 relaxation under constant forces in VASP, 2 runs (24 atoms): 722 to 1,332 s each on 16 vCPUs (AMD EPYC, Intel Xeon).", "r²SCAN+rVV10 levels on a fine mesh in VASP (24 atoms): 349 s on 16 vCPUs (AMD EPYC).", "PBEsol relaxation under constant forces in VASP (24 atoms): 242 s on 16 vCPUs (Intel Xeon).", "PBEsol levels on a fine mesh in VASP, 3 runs (24 atoms): 169 to 295 s each on 16 vCPUs (AMD EPYC).", "LDA relaxation in VASP, 3 runs (12 to 24 atoms): 318 to 877 s each on 16 vCPUs (AMD EPYC, Intel Xeon).", "LDA forces on displaced atoms in VASP, 3 runs (24 atoms): 146 to 939 s each on 16 vCPUs (AMD EPYC, Intel Xeon).", "LDA permittivity and Born charges by perturbation theory in VASP (24 atoms): 1,030 s on 16 vCPUs (Intel Xeon).", "LDA relaxation under constant forces in VASP (24 atoms): 248 s on 16 vCPUs (AMD EPYC).", "LDA levels on a fine mesh in VASP (24 atoms): 214 s on 16 vCPUs (AMD EPYC).", "HSE06 single point in VASP, 2 runs (24 atoms): 581 to 667 s each on 32 vCPUs (AMD EPYC, Intel Xeon).", "dielectric-dependent hybrid single point in VASP (24 atoms): 567 s on 32 vCPUs (AMD EPYC)."]}